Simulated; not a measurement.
{"series": "dissociative adsorption, as the face changes (reaction: GeH₄(g) → GeH₃* + H*; crystal: 4H-SiC; cover of the other sites: H)", "what_changes": "the face", "about": "These values are gathered from the members' own records, and the series may have further members that aren't given here. A pair of members is compared in the methods that have both. The methods disagree on it if two put it in opposite orders, each by more than any stated margin, and it's otherwise too close to tell if one is within that margin. Signs are counted likewise. A percentage is null where the mean size is within the margin. Agreement between methods doesn't show that they're right.", "quantities": [{"quantity": "the largest rise on the whole way from the reactants to the products, any desorption included, in eV", "methods_and_checks": ["Plane-wave PAW DFT on slabs in the DFT code, with no zero-point terms. A learned potential proposed the structures, r²SCAN+rVV10 converged them, and any other method is a single point on those. This sort of step missed our check against measurements. Against 3 measured activation energies of hydrides' and HCl's sticking on Si(001) and Ge(001), with zero-point terms added and the lowest of our mechanisms for each, r²SCAN+rVV10 was off by 0.33 eV on average (98% of their mean size), and too low in each. On the same structures the error was 0.26 eV (77%) in HSE06-D3(BJ), 0.21 eV (62%) in rev-vdW-DF2, 0.19 eV (57%) in RPBE. An apparent activation energy of sticking is only a rough measure of the saddle's energy from the gas. RPBE has no dispersion term, so can put a state that dispersion binds, as it does a large adsorbed molecule, far too high. The methods' agreement is therefore also counted without it."], "members": [{"member": "(000-1) with bilayer steps, at two neighbouring atoms of a step's edge (bare Si and bare Si)", "note": "Its own record lists a doubt.", "r²SCAN+rVV10": 0.04, "HSE06-D3(BJ)": 0.01, "rev-vdW-DF2": 0.0, "RPBE": 0.18, "ωB97M-V": 0.11}, {"member": "(000-1), at two neighbouring top atoms (bare C and bare C)", "note": "Its own record lists a doubt. The program warned of one of its states in rev-vdW-DF2 and RPBE.", "r²SCAN+rVV10": 0.12, "HSE06-D3(BJ)": 0.1, "rev-vdW-DF2": 0.07, "RPBE": 0.19}, {"member": "(0001) with bilayer steps, at two neighbouring atoms of a step's edge (bare C and bare C)", "note": "Its own record lists a doubt. The program warned of one of its states in RPBE.", "r²SCAN+rVV10": 0.12, "HSE06-D3(BJ)": 0.08, "rev-vdW-DF2": 0.06, "RPBE": 0.35, "ωB97M-V": 0.21}, {"member": "(0001), at two neighbouring top atoms (bare Si and bare Si)", "note": "No saddle was found. Its own record lists a doubt. Its path starts with one bond already parted, for which no saddle was located.", "r²SCAN+rVV10": 0.0}], "agreement": {"margin": 0.03, "all methods but RPBE": {"on_each_member's_sign": {"agree": 2, "disagree": 0, "too_close_to_tell": 1}, "on_each_pair's_order": {"agree": 2, "disagree": 0, "too_close_to_tell": 1}}, "all methods": {"on_each_member's_sign": {"agree": 2, "disagree": 0, "too_close_to_tell": 1}, "on_each_pair's_order": {"agree": 1, "disagree": 0, "too_close_to_tell": 2}}, "HSE06-D3(BJ) against r²SCAN+rVV10": {"on_each_member's_sign": {"agree": 2, "disagree": 0, "too_close_to_tell": 1}, "on_each_pair's_order": {"agree": 2, "disagree": 0, "too_close_to_tell": 1}, "mean_difference": -0.03, "mean_absolute_difference_as_percent_of_the_mean_size": 32.1, "mean_absolute_difference_in_changes_between_members_as_percent_of_their_mean_size": 25.0}, "rev-vdW-DF2 against r²SCAN+rVV10": {"on_each_member's_sign": {"agree": 2, "disagree": 0, "too_close_to_tell": 1}, "on_each_pair's_order": {"agree": 2, "disagree": 0, "too_close_to_tell": 1}, "mean_difference": -0.05, "mean_absolute_difference_as_percent_of_the_mean_size": 53.6, "mean_absolute_difference_in_changes_between_members_as_percent_of_their_mean_size": 25.0}, "ωB97M-V against r²SCAN+rVV10": {"on_each_member's_sign": {"agree": 2, "disagree": 0}, "on_each_pair's_order": {"agree": 1, "disagree": 0}, "mean_difference": 0.08, "mean_absolute_difference_as_percent_of_the_mean_size": 100.0, "mean_absolute_difference_in_changes_between_members_as_percent_of_their_mean_size": 25.0}, "RPBE against r²SCAN+rVV10": {"on_each_member's_sign": {"agree": 3, "disagree": 0}, "on_each_pair's_order": {"agree": 1, "disagree": 0, "too_close_to_tell": 2}, "mean_difference": 0.147, "mean_absolute_difference_as_percent_of_the_mean_size": 157.1, "mean_absolute_difference_in_changes_between_members_as_percent_of_their_mean_size": 200.0}}}, {"quantity": "the adsorption energy, in eV", "methods_and_checks": ["Plane-wave PAW DFT on slabs in the DFT code, with no zero-point terms. A learned potential proposed the structures, r²SCAN+rVV10 converged them, and any other method is a single point on those. This sort of step missed our check against measurements. Against 3 measured activation energies of hydrides' and HCl's sticking on Si(001) and Ge(001), with zero-point terms added and the lowest of our mechanisms for each, r²SCAN+rVV10 was off by 0.33 eV on average (98% of their mean size), and too low in each. On the same structures the error was 0.26 eV (77%) in HSE06-D3(BJ), 0.21 eV (62%) in rev-vdW-DF2, 0.19 eV (57%) in RPBE. An apparent activation energy of sticking is only a rough measure of the saddle's energy from the gas. RPBE has no dispersion term, so can put a state that dispersion binds, as it does a large adsorbed molecule, far too high. The methods' agreement is therefore also counted without it."], "members": [{"member": "(000-1) with bilayer steps, at two neighbouring atoms of a step's edge (bare Si and bare Si)", "note": "Its own record lists a doubt. The program warned of one of its states in RPBE.", "r²SCAN+rVV10": -0.24, "HSE06-D3(BJ)": -0.36, "rev-vdW-DF2": -0.25, "RPBE": 0.09, "ωB97M-V": -0.27}, {"member": "(000-1), at two neighbouring top atoms (bare C and bare C)", "note": "Its own record lists a doubt.", "r²SCAN+rVV10": -0.26, "HSE06-D3(BJ)": -0.38, "rev-vdW-DF2": -0.26, "RPBE": 0.14}, {"member": "(0001) with bilayer steps, at two neighbouring atoms of a step's edge (bare C and bare C)", "note": "Its own record lists a doubt.", "r²SCAN+rVV10": -0.22, "HSE06-D3(BJ)": -0.33, "rev-vdW-DF2": -0.22, "RPBE": 0.13, "ωB97M-V": -0.28}], "agreement": {"margin": 0.03, "all methods but RPBE": {"on_each_member's_sign": {"agree": 3, "disagree": 0}, "on_each_pair's_order": {"agree": 1, "disagree": 0, "too_close_to_tell": 2}}, "all methods": {"on_each_member's_sign": {"agree": 0, "disagree": 3}, "on_each_pair's_order": {"agree": 0, "disagree": 0, "too_close_to_tell": 3}}, "HSE06-D3(BJ) against r²SCAN+rVV10": {"on_each_member's_sign": {"agree": 3, "disagree": 0}, "on_each_pair's_order": {"agree": 1, "disagree": 0, "too_close_to_tell": 2}, "mean_difference": -0.117, "mean_absolute_difference_as_percent_of_the_mean_size": 48.6, "mean_absolute_difference_in_changes_between_members_as_percent_of_their_mean_size": null}, "rev-vdW-DF2 against r²SCAN+rVV10": {"on_each_member's_sign": {"agree": 3, "disagree": 0}, "on_each_pair's_order": {"agree": 1, "disagree": 0, "too_close_to_tell": 2}, "mean_difference": -0.00333, "mean_absolute_difference_as_percent_of_the_mean_size": 1.4, "mean_absolute_difference_in_changes_between_members_as_percent_of_their_mean_size": null}, "ωB97M-V against r²SCAN+rVV10": {"on_each_member's_sign": {"agree": 2, "disagree": 0}, "on_each_pair's_order": {"agree": 0, "disagree": 0, "too_close_to_tell": 1}, "mean_difference": -0.045, "mean_absolute_difference_as_percent_of_the_mean_size": 19.6, "mean_absolute_difference_in_changes_between_members_as_percent_of_their_mean_size": null}, "RPBE against r²SCAN+rVV10": {"on_each_member's_sign": {"agree": 0, "disagree": 3}, "on_each_pair's_order": {"agree": 0, "disagree": 0, "too_close_to_tell": 3}, "mean_difference": 0.36, "mean_absolute_difference_as_percent_of_the_mean_size": 150.0, "mean_absolute_difference_in_changes_between_members_as_percent_of_their_mean_size": null}}}, {"quantity": "the reaction energy, in eV", "methods_and_checks": ["Plane-wave PAW DFT on slabs in the DFT code, with no zero-point terms. A learned potential proposed the structures, r²SCAN+rVV10 converged them, and any other method is a single point on those. This sort of step missed our check against measurements. Against 3 measured activation energies of hydrides' and HCl's sticking on Si(001) and Ge(001), with zero-point terms added and the lowest of our mechanisms for each, r²SCAN+rVV10 was off by 0.33 eV on average (98% of their mean size), and too low in each. On the same structures the error was 0.26 eV (77%) in HSE06-D3(BJ), 0.21 eV (62%) in rev-vdW-DF2, 0.19 eV (57%) in RPBE. An apparent activation energy of sticking is only a rough measure of the saddle's energy from the gas. RPBE has no dispersion term, so can put a state that dispersion binds, as it does a large adsorbed molecule, far too high. The methods' agreement is therefore also counted without it."], "members": [{"member": "(000-1) with bilayer steps, at two neighbouring atoms of a step's edge (bare Si and bare Si)", "note": "Its own record lists a doubt. The program warned of one of its states in RPBE.", "r²SCAN+rVV10": -3.11, "HSE06-D3(BJ)": -3.45, "rev-vdW-DF2": -3.11, "RPBE": -2.43, "ωB97M-V": -3.6}, {"member": "(000-1), at two neighbouring top atoms (bare C and bare C)", "note": "Its own record lists a doubt.", "r²SCAN+rVV10": -4.09, "HSE06-D3(BJ)": -4.48, "rev-vdW-DF2": -4.16, "RPBE": -3.43}, {"member": "(0001) with bilayer steps, at two neighbouring atoms of a step's edge (bare C and bare C)", "note": "Its own record lists a doubt.", "r²SCAN+rVV10": -3.59, "HSE06-D3(BJ)": -4.02, "rev-vdW-DF2": -3.68, "RPBE": -2.89, "ωB97M-V": -4.13}, {"member": "(0001), at two neighbouring top atoms (bare Si and bare Si)", "note": "Its own record lists a doubt.", "r²SCAN+rVV10": -3.17, "HSE06-D3(BJ)": -3.53, "rev-vdW-DF2": -3.18, "RPBE": -2.5, "ωB97M-V": -3.66}], "agreement": {"margin": 0.03, "all methods but RPBE": {"on_each_member's_sign": {"agree": 4, "disagree": 0}, "on_each_pair's_order": {"agree": 6, "disagree": 0}}, "all methods": {"on_each_member's_sign": {"agree": 4, "disagree": 0}, "on_each_pair's_order": {"agree": 6, "disagree": 0}}, "HSE06-D3(BJ) against r²SCAN+rVV10": {"on_each_member's_sign": {"agree": 4, "disagree": 0}, "on_each_pair's_order": {"agree": 6, "disagree": 0}, "mean_difference": -0.38, "mean_absolute_difference_as_percent_of_the_mean_size": 10.9, "mean_absolute_difference_in_changes_between_members_as_percent_of_their_mean_size": 8.9}, "rev-vdW-DF2 against r²SCAN+rVV10": {"on_each_member's_sign": {"agree": 4, "disagree": 0}, "on_each_pair's_order": {"agree": 6, "disagree": 0}, "mean_difference": -0.0425, "mean_absolute_difference_as_percent_of_the_mean_size": 1.2, "mean_absolute_difference_in_changes_between_members_as_percent_of_their_mean_size": 9.8}, "ωB97M-V against r²SCAN+rVV10": {"on_each_member's_sign": {"agree": 3, "disagree": 0}, "on_each_pair's_order": {"agree": 3, "disagree": 0}, "mean_difference": -0.507, "mean_absolute_difference_as_percent_of_the_mean_size": 15.4, "mean_absolute_difference_in_changes_between_members_as_percent_of_their_mean_size": 10.4}, "RPBE against r²SCAN+rVV10": {"on_each_member's_sign": {"agree": 4, "disagree": 0}, "on_each_pair's_order": {"agree": 6, "disagree": 0}, "mean_difference": 0.677, "mean_absolute_difference_as_percent_of_the_mean_size": 19.4, "mean_absolute_difference_in_changes_between_members_as_percent_of_their_mean_size": 3.9}}}]}